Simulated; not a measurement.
{"formula": "CuPtO2", "space_group": "Pmna", "property": "dielectric response", "method": {"name": "r²SCAN finite displacements for the vibrations and the Born charges, by forces and Berry phases, and HSE06 perturbation theory for the electronic permittivity, at 0 K, in its magnetic order", "program": "dft", "known_error": "In our tests of this method on magnetic insulators in which HSE06 gave a value, most of them with a U, the electronic permittivity was typically 5% from the measured one (12 crystals, whose mean errors reached 10%), and the static one typically 7% (15, many measured at room temperature, whose mean errors reached 21%)."}, "notes": ["Perturbation theory here doesn't take r²SCAN with spin, so the electronic permittivity is HSE06's, on the same structure.", "The indices and the reflectance, at normal incidence, hold well below the gap and above the vibrations, and the polarisability is by Clausius and Mossotti's relation. A single permittivity is a mean over directions, and the single index and the reflectance follow from the mean electronic permittivity. The principal indices are listed lowest first, and the birefringence is their spread.", "Tensors have x along a and y in the plane of a and b, and a Born tensor is that of the atom at its site's listed position, with a row for each direction of the field.", "The listed frequencies are harmonic, at Γ and transverse, with each degenerate set given once. Stability away from Γ wasn't calculated.", "The values leave out spin–orbit coupling.", "The remaining notes are on the crystal's structure and ground state.", "With spin–orbit coupling a gap in r²SCAN is usually too narrow, so it needn't be nearer the real one than the gap without.", "r²SCAN can choose the wrong magnetic order, or give one to a crystal that really has none."], "caution": "Some of these results are doubtful; see the notes after them.", "values": {"static_permittivity": 9.9, "electronic_permittivity": 6.55, "ionic_permittivity": 3.35, "refractive_index": 2.56, "principal_refractive_indices": [2.479, 2.542, 2.655], "birefringence": 0.176, "reflectance_below_the_gap": 0.192, "electronic_polarisability_Å3_per_formula_unit": 7.3, "static_permittivity_tensor": [[9.09, 0, 0], [0, 10.1, 0], [0, 0, 10.5]], "electronic_permittivity_tensor": [[7.05, 0, 0], [0, 6.15, 0], [0, 0, 6.46]], "born_charges_e": [{"site": "Cu", "mean": 2.28, "tensor": [[2.27, 0, 0], [0, 2.54, 0.83], [0, 0.73, 2.04]]}, {"site": "Pt", "mean": 1.01, "tensor": [[1.35, 0, 0], [0, 0.62, -2.01], [0, -2.45, 1.06]]}, {"site": "O", "mean": -1.64, "tensor": [[-1.81, 0, 0.2], [0, -1.58, 0], [0.54, 0, -1.55]]}], "infrared_active_frequencies_cm-1": [90, 136, 150, 156, 193, 239, 307, 528, 562, 564, 600, 642], "permittivity_that_each_adds": [0.71, 0.46, 0.12, 0.34, 0.21, 0.09, 0.11, 0.03, 0.42, 0.4, 0.44, 0.03], "other_optical_frequencies_cm-1": [183, 273, 333, 441, 478, 507, 541, 566, 652], "highest_polar_longitudinal_frequency_cm-1": 655}, "structure": {"cell": {"a": 5.236, "b": 4.231, "c": 4.254}, "sites": [["Cu", "2a", 0, 0, 0], ["Pt", "2c", 0.5, 0.5, 0], ["O", "4g", 0.25, 0.2363, 0.25]], "relaxed_in": "r²SCAN", "starting_structure": "a calculated one from the Materials Project"}, "ground_state": {"method": "r²SCAN", "program": "dft", "energy_above_hull_meV_per_atom": 0, "magnetic_order": "antiferromagnetic"}, "notes_on_the_results": {"notes": ["Of the 3.35 that the ions add to the mean permittivity, 0.71 comes from the vibration at 90 cm⁻¹ (kinetic energy 68% Cu and 32% Pt), 0.46 from that at 136 cm⁻¹ (89% Cu and 10% Pt) and 0.44 from that at 600 cm⁻¹ (90% O). The polar vibrations' mean frequency, weighted by what each adds and taken over inverse squares, is 152 cm⁻¹.", "The lowest optical vibration's kinetic energy is 68% Cu and 32% Pt, and the highest one's 100% O.", "Where the gap without exact exchange is narrow or closed, as it is here, HSE06's electronic permittivity can be far off.", "Whether it has a gap depends on its magnetic state, since it is a metal in at least one other that was tried.", "The structure's symmetry forbids piezoelectricity.", "For comparison, the crystal was relaxed again and calculated wholly in PBEsol, with a U of 7 eV on Cu. Its volume there is 0.1% smaller. Its gap on the k-mesh is then 0.32 eV. That gives a mean electronic permittivity of 14.03 and a static one of 18.4, with the lowest vibration at 68 cm⁻¹. That relaxation, and any run in PBEsol with phonons or Berry phases, count in this record's times, but not in its values.", "The remaining notes are on the crystal's structure and ground state.", "Without a U, the gap in r²SCAN of a compound with moments on an open d shell can be several times too narrow."]}, "run_times": {"this_property": ["r²SCAN finite-difference Γ-point phonons with their ground state (16 atoms, 120 k-points, spin-polarised): 1.9 min on 16 vCPUs (AMD EPYC).", "r²SCAN single point with Berry-phase polarisation, 8 runs (16 atoms, 315 k-points, spin-polarised): 9 to 88 s each on 16 vCPUs, summing to 5.5 min.", "HSE06 single point (16 atoms, 48 k-points, spin-polarised): 42 s on 16 vCPUs (Intel Xeon).", "HSE06 DFPT permittivity and Born charges with their ground state (16 atoms, 48 k-points, further k-points of its own for the field's response, spin-polarised): 7.1 min on 32 vCPUs (Intel Xeon).", "PBEsol+U single point, 6 runs (16 atoms, spin-polarised): from 9 s (36 k-points, light settings) to 43 s (256 k-points) on 4 vCPUs (AMD EPYC), summing to 2.0 min.", "PBEsol+U search for the lowest filling of the orbitals, 2 runs (16 atoms, 18 k-points, spin-polarised, light settings): 7 to 12 s each on 4 vCPUs (AMD EPYC).", "PBEsol+U relaxation (16 atoms, 108 k-points, spin-polarised, 5 steps): 15 s on 16 vCPUs (AMD EPYC).", "PBEsol+U single point with band energies, 2 runs (16 atoms, 210 k-points, spin-polarised): 12 s (bands at 28 k-points) and 22 s (bands at 137 k-points) on 16 vCPUs (AMD EPYC).", "PBEsol+U DFPT Γ-point phonons, permittivity and Born charges with their ground state (16 atoms, 210 k-points, further k-points of its own for the field's response, spin-polarised): 2.3 min on 16 vCPUs (AMD EPYC).", "Together these used 6.9 vCPU-hours."]}}